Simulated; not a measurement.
{"material": "amorphous SiO₂/largely crystalline HfO₂ with an oxide layer of 75% Ce and 25% Lu", "family": "dipole layers between amorphous silica and largely crystalline hafnia", "design": {"dopant": "Lu", "codopant": "Ce", "share": 75}, "added_cations_1e14_per_cm2": {"Ce": 5.44, "Lu": 1.81}, "method": "Learned potentials made this structure. NEP89 quenched the two films, and PET-MAD relaxed them, and then, with every mass set to 25 u, melted the middle of the stack at 5000 K, held it at 3200 K for 4.5 ps, cooled it to 1400 K in 9 ps and then to 100 K, and relaxed it. r²SCAN at 500 eV (PAW, Γ point, dipole correction) then relaxed it for up to 12 steps, towards 0.12 eV/Å. Atoms tagged 0 stayed where the potentials put them, and those tagged 2 moved as one body. The undoped stacks' and crystalline oxides' values were calculated beforehand in the DFT code, with the same PAW files. A threshold shift is the vacuum step of a blank, which is the same stack with a layer of HfO₂, less this stack's.", "check_against_measurements": "This method missed its check: for six elements, differences between mean shifts were 0.32 V off, where 0.25 was allowed and predicting no change gives 0.44. That supports a large change's direction, and not its size. The other quantities are unchecked. No measured shift was compared for Ce. No measured shift was compared for Lu.", "limits": "There is no silicon channel, gate metal or fixed charge, and the layer was put at the interface by hand. The potentials have no explicit long-range electrostatics. PET-MAD's energies favour large dipoles more than r²SCAN's do, so it probably exaggerates differences between layers. The slab's free faces can set its gap. The melt's height is fixed by an assumed volume for each oxide, which the added thickness mostly repeats.", "note": "This is one small glass. Its step scatters from glass to glass by 0.6 to 1.2 V, depending on the layer, so only the mean of many is a prediction. A state's shares are as the DFT code divides it among the atoms, and another division would give other shares.", "zero_of_the_shifts": "The blank only adds HfO₂ to HfO₂, which should shift nothing, yet its vacuum step lies 0.26 ± 0.05 V from that of the stack with no layer, for an unknown cause. So the zero of these shifts is unsure by about that much, and those from the blank were mostly more negative than the measured ones.", "threshold_shift_of_all_cells_V": {"mean": -0.427, "standard_error": 0.062, "cells": 127, "mean_from_the_stack_with_no_layer": -0.159}, "r2SCAN": {"vacuum_step_hafnia_less_silica_eV": -1.766, "slab_gap_eV": 1.065, "highest_filled_state_shares": {"O": 0.85, "Si": 0.02, "Hf": 0.02, "Ce": 0.02, "Lu": 0.09}, "lowest_empty_state_shares": {"O": 0.04, "Si": 0.0, "Hf": 0.0, "Ce": 0.96, "Lu": 0.0}, "threshold_shift_V": 0.343, "largest_force_left_eV_per_angstrom": 0.112, "dopants": {"Ce": {"effective_coordination_number": 5.69, "oxygen_bond_angstrom": 2.258, "share_of_its_oxygens_on_Si": 0.35, "share_of_its_oxygens_on_Hf": 0.69}, "Lu": {"effective_coordination_number": 5.18, "oxygen_bond_angstrom": 2.196, "share_of_its_oxygens_on_Si": 0.36, "share_of_its_oxygens_on_Hf": 0.64}}, "Si_O_Si_bridges": 39, "oxygens_on_one_Si": 18, "O_O_bonds": 0}, "structure_from_the_learned_potentials": {"cell_angstrom": [10.5, 10.5, 29.0], "elements": "O O Si O O O O O O Si Si O Si Si Si O O O Si O O O Si O O O Si Si O O Si O O O Si O Si O O Si O O O O O Si O Si O Si Si O O Si Si Si O O O O O Si O O O O Si Si O O O O Hf Hf O Hf O O Hf O Hf O O Hf Hf O Hf O Hf O O O O O O Hf O O O O O Hf O Hf O O Hf Hf O O Hf O O O O O O O O O Hf O O O O Hf O O Hf Hf Hf O O Hf O Hf Hf O O O O O Hf O Ce O Ce Ce O O O O O O O O O O O Lu O Lu O O Ce Ce Ce", "tags": "10000100011111010100010000011110100100011101110110011100100100010010101011121212111122212122221111112211112121212221212212112212111122222222112211111111111111111111111", "positions_angstrom": [[5.264, 4.296, 9.998], [2.27, 1.735, 8.226], [4.449, 5.534, 6.029], [8.019, 7.15, 5.036], [8.524, 3.012, 6.26], [8.832, 4.769, 10.741], [5.318, 6.712, 5.288], [0.569, 9.319, 8.476], [6.514, 10.289, 7.526], [2.828, 0.762, 9.431], [5.793, 6.696, 12.674], [5.936, 8.956, 9.654], [8.594, 5.306, 12.251], [6.328, 9.475, 13.753], [6.81, 8.898, 8.344], [8.309, 4.02, 13.214], [5.598, 1.404, 5.663], [8.361, 9.048, 8.969], [6.651, 0.181, 5.928], [6.735, 7.722, 7.234], [9.37, 0.597, 7.68], [5.561, 8.219, 13.126], [8.494, 4.187, 7.373], [1.124, 5.967, 8.152], [9.398, 8.479, 6.727], [2.342, 7.92, 7.005], [1.857, 1.486, 6.638], [9.849, 3.662, 10.026], [4.133, 1.265, 10.161], [1.982, 4.878, 17.949], [4.202, 5.172, 10.846], [7.057, 4.287, 8.073], [2.308, 6.851, 16.13], [2.818, 5.676, 5.935], [5.484, 4.293, 8.418], [9.849, 6.24, 12.795], [4.62, 2.615, 6.161], [8.17, 0.663, 5.491], [8.886, 5.684, 6.957], [1.642, 7.958, 15.096], [7.105, 1.928, 11.022], [1.039, 6.846, 10.839], [1.88, 10.378, 6.406], [4.632, 8.148, 17.67], [3.056, 5.593, 9.823], [1.466, 5.721, 9.734], [4.791, 5.529, 7.624], [10.015, 6.839, 19.135], [0.121, 8.406, 15.482], [1.972, 9.331, 7.64], [1.638, 6.504, 6.685], [9.86, 2.264, 10.812], [5.409, 3.107, 13.645], [0.491, 7.351, 12.292], [9.27, 1.555, 6.356], [6.573, 7.714, 5.614], [7.37, 6.373, 12.452], [0.367, 1.914, 6.079], [4.869, 4.063, 5.429], [3.669, 4.393, 12.154], [4.868, 2.918, 7.763], [9.285, 6.987, 6.075], [3.149, 9.836, 8.632], [10.39, 8.826, 12.107], [9.59, 3.572, 8.401], [6.321, 9.27, 5.142], [4.353, 4.324, 13.655], [9.541, 9.507, 7.983], [1.676, 0.504, 10.56], [3.066, 2.214, 5.841], [0.821, 4.325, 10.181], [0.346, 6.641, 5.683], [4.911, 4.335, 19.817], [9.973, 1.644, 18.607], [10.127, 3.22, 20.009], [3.113, 0.696, 22.427], [6.547, 0.52, 20.317], [8.362, 9.788, 21.948], [7.051, 2.29, 12.891], [6.611, 7.383, 23.961], [1.527, 4.055, 19.822], [3.258, 1.222, 16.438], [6.52, 8.475, 19.65], [4.148, 9.82, 16.505], [10.112, 5.944, 22.438], [3.108, 4.57, 23.912], [8.366, 3.279, 23.534], [7.692, 5.302, 15.863], [4.864, 8.531, 23.532], [3.044, 5.594, 20.215], [1.364, 7.06, 22.146], [4.861, 1.814, 22.141], [4.863, 7.062, 22.143], [3.11, 9.82, 23.895], [0.966, 7.263, 18.546], [6.63, 1.856, 18.505], [0.426, 10.391, 17.924], [2.919, 9.955, 18.196], [8.773, 6.054, 18.402], [9.537, 8.253, 19.743], [10.111, 7.382, 23.961], [3.113, 5.943, 22.438], [3.216, 8.122, 19.918], [1.69, 4.806, 15.943], [8.423, 3.133, 18.166], [10.255, 5.717, 20.306], [6.612, 5.946, 22.435], [3.329, 1.605, 18.546], [10.116, 2.129, 23.955], [4.886, 2.896, 18.283], [8.363, 8.534, 23.533], [8.186, 0.397, 18.332], [8.368, 4.538, 21.955], [1.367, 1.814, 22.136], [1.358, 9.785, 21.948], [5.698, 9.916, 15.21], [6.615, 9.826, 23.904], [3.214, 4.302, 14.782], [4.868, 9.786, 21.949], [10.117, 4.572, 23.912], [3.082, 6.734, 18.383], [3.113, 2.126, 23.961], [6.68, 5.708, 20.194], [1.42, 2.306, 18.433], [4.858, 4.536, 21.955], [4.862, 3.279, 23.536], [7.854, 9.082, 14.163], [6.613, 4.572, 23.906], [4.687, 9.49, 19.705], [8.108, 9.685, 19.92], [8.386, 4.405, 19.814], [6.701, 3.23, 20.032], [8.361, 7.063, 22.144], [10.114, 0.694, 22.428], [6.612, 2.132, 23.957], [1.363, 8.529, 23.532], [6.612, 0.697, 22.429], [3.115, 7.38, 23.964], [10.112, 9.824, 23.903], [8.364, 1.814, 22.141], [7.798, 8.228, 16.842], [9.97, 0.429, 20.293], [1.365, 3.278, 23.534], [1.363, 4.534, 21.953], [1.273, 9.435, 19.557], [5.201, 0.313, 18.137], [8.835, 3.537, 15.651], [1.21, 0.941, 15.675], [6.174, 0.234, 12.752], [3.263, 0.462, 20.313], [1.586, 7.353, 13.549], [8.348, 1.504, 14.202], [6.949, 1.827, 16.47], [0.929, 0.827, 13.653], [0.731, 3.104, 15.554], [4.808, 5.65, 18.277], [9.654, 1.5, 16.509], [4.978, 6.507, 11.308], [3.219, 3.068, 20.104], [6.585, 6.936, 18.184], [2.596, 9.284, 15.291], [5.849, 0.329, 10.601], [10.308, 5.48, 15.615], [5.202, 5.724, 13.816], [7.982, 0.088, 15.967], [8.812, 7.104, 15.341], [0.05, 0.472, 11.792]]}, "structure_after_r2SCAN": {"cell_angstrom": [10.5, 10.5, 29.0], "elements": "O O Si O O O O O O Si Si O Si Si Si O O O Si O O O Si O O O Si Si O O Si O O O Si O Si O O Si O O O O O Si O Si O Si Si O O Si Si Si O O O O O Si O O O O Si Si O O O O Hf Hf O Hf O O Hf O Hf O O Hf Hf O Hf O Hf O O O O O O Hf O O O O O Hf O Hf O O Hf Hf O O Hf O O O O O O O O O Hf O O O O Hf O O Hf Hf Hf O O Hf O Hf Hf O O O O O Hf O Ce O Ce Ce O O O O O O O O O O O Lu O Lu O O Ce Ce Ce", "tags": "10000100011111010100010000011110100100011101110110011100100100010010101011121212111122212122221111112211112121212221212212112212111122222222112211111111111111111111111", "positions_angstrom": [[5.314, 4.351, 9.999], [2.27, 1.735, 8.226], [4.449, 5.534, 6.029], [8.019, 7.15, 5.036], [8.524, 3.012, 6.26], [8.867, 4.987, 10.561], [5.318, 6.712, 5.288], [0.569, 9.319, 8.476], [6.514, 10.289, 7.526], [2.726, 0.746, 9.449], [5.921, 6.846, 12.527], [5.901, 8.968, 9.621], [8.693, 5.514, 12.071], [6.651, 9.655, 13.328], [6.81, 8.898, 8.344], [8.442, 4.229, 13.042], [5.598, 1.404, 5.663], [8.355, 9.066, 8.971], [6.651, 0.181, 5.928], [6.735, 7.722, 7.234], [9.37, 0.597, 7.68], [5.729, 8.365, 13.03], [8.494, 4.187, 7.373], [1.124, 5.967, 8.152], [9.398, 8.479, 6.727], [2.342, 7.92, 7.005], [1.857, 1.486, 6.638], [9.821, 3.748, 10.008], [3.976, 1.256, 10.266], [2.343, 5.142, 17.526], [4.258, 5.24, 10.825], [7.057, 4.287, 8.073], [2.661, 7.063, 15.693], [2.818, 5.676, 5.935], [5.484, 4.293, 8.418], [9.993, 6.358, 12.639], [4.62, 2.615, 6.161], [8.17, 0.663, 5.491], [8.886, 5.684, 6.957], [1.97, 8.216, 14.734], [7.023, 2.226, 10.532], [1.106, 6.915, 10.658], [1.88, 10.378, 6.406], [5.056, 8.366, 17.118], [3.082, 5.536, 9.803], [1.504, 5.682, 9.69], [4.791, 5.529, 7.624], [10.487, 7.134, 18.68], [0.474, 8.688, 15.169], [1.972, 9.331, 7.64], [1.638, 6.504, 6.685], [9.606, 2.465, 10.961], [5.778, 3.182, 13.321], [0.621, 7.463, 12.082], [9.27, 1.555, 6.356], [6.573, 7.714, 5.614], [7.5, 6.597, 12.215], [0.367, 1.914, 6.079], [4.869, 4.063, 5.429], [3.788, 4.479, 12.166], [4.868, 2.918, 7.763], [9.285, 6.987, 6.075], [3.149, 9.836, 8.632], [10.416, 8.876, 11.94], [9.59, 3.572, 8.401], [6.321, 9.27, 5.142], [4.696, 4.362, 13.536], [9.541, 9.507, 7.983], [1.448, 0.567, 10.434], [3.066, 2.214, 5.841], [0.833, 4.308, 10.196], [0.346, 6.641, 5.683], [5.363, 4.583, 19.329], [10.424, 1.906, 18.132], [10.567, 3.475, 19.534], [3.573, 0.963, 21.927], [7.001, 0.775, 19.815], [8.823, 10.055, 21.448], [7.362, 2.416, 12.377], [7.072, 7.65, 23.462], [1.971, 4.298, 19.375], [3.722, 1.461, 15.967], [6.982, 8.727, 19.106], [4.574, 10.044, 16.015], [10.573, 6.211, 21.938], [3.569, 4.836, 23.412], [8.826, 3.546, 23.035], [7.931, 5.784, 15.692], [5.324, 8.798, 23.032], [3.495, 5.847, 19.732], [1.824, 7.327, 21.646], [5.322, 2.081, 21.641], [5.323, 7.329, 21.644], [3.571, 10.087, 23.395], [1.437, 7.565, 18.093], [7.082, 2.124, 17.988], [0.91, 10.684, 17.437], [3.4, 10.218, 17.721], [9.23, 6.386, 17.962], [10.028, 8.548, 19.303], [10.571, 7.649, 23.461], [3.573, 6.21, 21.938], [3.7, 8.383, 19.418], [2.015, 5.046, 15.57], [8.91, 3.447, 17.667], [10.737, 5.984, 19.819], [7.072, 6.213, 21.935], [3.789, 1.869, 18.054], [10.577, 2.396, 23.455], [5.346, 3.15, 17.795], [8.823, 8.8, 23.033], [8.644, 0.68, 17.839], [8.828, 4.805, 21.455], [1.827, 2.08, 21.636], [1.818, 10.052, 21.448], [6.139, 10.309, 14.755], [7.075, 10.092, 23.404], [3.663, 4.288, 14.764], [5.328, 10.053, 21.449], [10.578, 4.839, 23.412], [3.534, 6.992, 17.911], [3.573, 2.393, 23.462], [7.122, 5.958, 19.681], [1.873, 2.566, 17.915], [5.319, 4.803, 21.456], [5.322, 3.546, 23.036], [8.169, 9.216, 13.715], [7.074, 4.839, 23.406], [5.173, 9.754, 19.215], [8.547, 9.931, 19.41], [8.84, 4.705, 19.331], [7.182, 3.482, 19.514], [8.822, 7.33, 21.644], [10.575, 0.961, 21.928], [7.073, 2.399, 23.458], [1.823, 8.796, 23.033], [7.073, 0.964, 21.93], [3.576, 7.647, 23.464], [10.572, 10.09, 23.403], [8.824, 2.08, 21.642], [8.2, 8.633, 16.416], [10.433, 0.7, 19.796], [1.826, 3.545, 23.034], [1.823, 4.801, 21.453], [1.749, 9.709, 19.099], [5.685, 0.566, 17.623], [9.138, 3.824, 15.337], [1.66, 1.261, 15.29], [6.549, 0.318, 12.213], [3.733, 0.724, 19.819], [1.801, 7.507, 13.24], [8.75, 1.439, 13.545], [7.464, 2.224, 15.935], [1.169, 0.792, 13.399], [1.011, 3.406, 15.051], [5.225, 5.874, 17.788], [10.059, 1.754, 16.016], [4.999, 6.616, 11.237], [3.674, 3.32, 19.612], [7.008, 7.135, 17.598], [2.99, 9.494, 14.863], [5.854, 0.544, 10.126], [10.565, 5.696, 15.351], [5.479, 5.805, 13.679], [8.436, 0.3, 15.459], [9.164, 7.362, 14.966], [-0.113, 0.533, 11.776]]}, "run_times": ["melt and quench of 2 cells with the learned potential PET-MAD, 64 runs (167 atoms): 2,022 to 11,481 s each on 4 vCPUs (AMD EPYC, Intel Xeon).", "r²SCAN relaxation, 128 runs (167 atoms): 419 to 11,751 s each on 16 vCPUs (AMD EPYC, Intel Xeon).", "HSE06 single point, 4 runs (167 atoms): 603 to 1,278 s each on 16 vCPUs (AMD EPYC, Intel Xeon)."]}